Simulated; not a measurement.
{"formula": "CsAg2NbCl8", "space_group": "P-1", "property": "relaxed structure and formation energy", "method": {"name": "r²SCAN+rVV10", "program": "dft"}, "notes": ["The hull is built from a list of measured and predicted phases of these elements, in the same method. Most of those were relaxed by a learned potential and then loosely by DFT, which in a few left the potential's cell as it was.", "In our tests the cohesive energies of 22 transition metals missed by 0.4 eV per atom on average, and a compound carries its elements' errors in proportion.", "A label such as Cl1 counts that element's sites, in the structure's order.", "The formation energy is relative to bcc Cs, fcc Ag, bcc Nb and Cl₂ molecules.", "Our list of phases has no other structure of this formula, so none was compared.", "r²SCAN+rVV10 puts Cu's and Ag's filled d levels too high, so such a compound's gap is typically 1 to 2 eV too narrow, and can close."], "caution": "Some of these results are doubtful; see the notes after them.", "structure": {"cell": {"a": 6.256, "b": 7.036, "c": 8.176, "alpha": 104.56, "beta": 98.03, "gamma": 88.58}, "sites": [["Cs", "1a", 0, 0, 0], ["Ag", "2i", 0.5245, 0.4949, 0.8039], ["Nb", "1g", 0, 0.5, 0.5], ["Cl", "2i", 0.0376, 0.5207, 0.2177], ["Cl", "2i", 0.1921, 0.7976, 0.6097], ["Cl", "2i", 0.3243, 0.3169, 0.508], ["Cl", "2i", 0.5182, 0.7852, 0.0529]], "relaxed_in": "r²SCAN+rVV10", "before_relaxation": {"source": "a calculated one from the Alexandria database", "space_group": "P-1", "cell": {"a": 6.336, "b": 7.653, "c": 9.16, "alpha": 108.12, "beta": 96.37, "gamma": 91.04}, "sites": [["Cs", "1a", 0, 0, 0], ["Ag", "2i", 0.4987, 0.4651, 0.8229], ["Nb", "1g", 0, 0.5, 0.5], ["Cl", "2i", 0.0945, 0.4945, 0.2507], ["Cl", "2i", 0.1901, 0.7872, 0.6164], ["Cl", "2i", 0.312, 0.3405, 0.5433], ["Cl", "2i", 0.4946, 0.7754, 0.034]]}}, "values": {"formation_energy_eV_per_atom": -1.371, "energy_above_hull_meV_per_atom": 91, "cohesive_energy_eV_per_atom": 3.4, "band_gap_eV": 0.39, "gap_is_direct": true, "least_direct_gap_eV": 0.39, "density_g_per_cm3": 3.49, "volume_Å3_per_atom": 28.74, "magnetic_order": "none", "dimensions_of_bonding": 3, "is_polar": false, "nearest_neighbours_Å": {"Nb–Cl": 2.35, "Ag–Cl": 2.5, "Cs–Cl": 3.52}, "neighbours": {"Cs": "10 Cl (8 at 3.52 to 3.65 and 2 at 4.18 Å) [2 more Cl at 4.42 Å]", "Ag": "4 Cl at 2.50 to 2.77 Å [AgCl₄, with angles of 96 to 145°]", "Nb": "6 Cl (2 at 2.35, 2 at 2.38 and 2 at 2.39 Å) [NbCl₆ octahedron]", "Cl1": "1 Nb at 2.39 Å, 1 Ag at 2.77 Å (Nb–Cl–Ag 106°) and 2 Cs at 3.65 and 4.18 Å", "Cl2": "1 Nb at 2.35 Å and 1 Cs at 3.52 Å", "Cl3": "1 Nb at 2.38 Å and 1 Ag at 2.59 Å (Nb–Cl–Ag 101°)", "Cl4": "2 Ag at 2.50 and 2.57 Å (80° apart) and 2 Cs at 3.53 and 3.56 Å"}, "shortest_distances_of_other_pairs_Å": {"Ag–Ag": 3.25, "Ag–Nb": 3.83}, "lowest_mixture_of_other_formulas": [{"formula": "CsNbCl6", "space_group": "C2/c", "share_of_atoms": 0.667, "formation_energy_eV_per_atom": -1.857, "structure_is_from": "the Materials Project"}, {"formula": "AgCl", "space_group": "Fm-3m", "share_of_atoms": 0.333, "formation_energy_eV_per_atom": -0.673, "structure_is_from": "the Materials Project"}], "energy_above_that_mixture_meV_per_atom": 91}, "notes_on_the_results": {"notes": ["DFT reaches this structure both by itself and after a learned potential has taken the relaxation's first steps. No distortion of lower symmetry was looked for, except any that an order of spins or orbitals brings, so the crystal may be unstable against one.", "With a gap as narrow as this crystal's, r²SCAN+rVV10 can put the wrong valley lowest, as it does in Ge.", "The crystal's relaxation moved far from the starting structure.", "Through its 4 Cl, Ag shares an edge with 1 Ag, and corners with 2 Nb. Through its 6 Cl, Nb shares corners with 4 Ag. That count leaves out Cs.", "No lower state came from starting with parallel or opposed spins.", "The band gap is direct, at the zone-boundary point k = (0.5, 0, −0.5). Here k is in the reciprocal axes of the conventional cell."], "on_the_method": {"known_error": "On compounds with a large volume per atom in our tests, it missed measured formation enthalpies by 0.06 eV per atom and volumes by 1.7% on average. Its competing phases and elements may have used any of our builds. Put on one zero, their energies agreed within 0.13 meV per atom in nine of ten, but about one magnetic run in fifty ended in another state."}}, "run_times": {"relaxation_and_ground_state": ["The learned potential PET-MAD, first guess at the structure, which DFT may not use (12 atoms): 14 s on 4 vCPUs (AMD EPYC).", "r²SCAN+rVV10 single point, 15 runs: from 7 s (12 atoms, 24 k-points, spin-polarised) to 23 s (24 atoms, 24 k-points, spin-polarised, light settings) on 16 vCPUs (Intel Xeon), summing to 3.4 min.", "r²SCAN+rVV10 single point, 6 runs (12 atoms, light settings): from 12 s (36 k-points) to 19 s (48 k-points) on 4 vCPUs (Intel Xeon), summing to 94 s.", "r²SCAN+rVV10 relaxation, 4 runs (12 atoms): from 8 s (32 k-points, 2 steps) to 27 s (48 k-points, 10 steps) on 16 vCPUs (Intel Xeon), summing to 58 s.", "r²SCAN+rVV10 single point with band energies, 3 runs (12 atoms, 75 k-points): from 11 s (bands at 30 k-points) to 22 s (bands at 24 k-points) on 16 vCPUs (Intel Xeon), summing to 55 s.", "Together these used 92 vCPU-minutes."]}}